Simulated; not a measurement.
{"formula": "Sr2Ni3PdAs4", "space_group": "P-4m2", "property": "band gap", "method": {"name": "HSE06, without phonons or spin–orbit coupling", "program": "dft", "known_error": "In our tests HSE06 closed several narrow gaps, of up to 0.3 eV, and an optical one of 0.75 eV. A zero can also be false where the real crystal has a lower symmetry."}, "structure": {"cell": {"a": 4.286, "c": 9.701}, "sites": [["Sr", "2g", 0, 0.5, 0.2529], ["Ni", "1a", 0, 0, 0], ["Ni", "2g", 0, 0.5, 0.6134], ["Pd", "1b", 0.5, 0.5, 0], ["As", "1c", 0.5, 0.5, 0.5], ["As", "1d", 0, 0, 0.5], ["As", "2g", 0, 0.5, 0.862]], "relaxed_in": "r²SCAN", "starting_structure": "a calculated one from the Alexandria database"}, "values": {"band_gap_eV": 0.0}, "ground_state": {"method": "r²SCAN", "program": "dft", "energy_above_hull_meV_per_atom": 23, "band_gap_eV": 0.0, "magnetic_order": "none"}, "run_times": {"this_property": ["HSE06 single point with band energies (10 atoms, 147 k-points, bands at 6 k-points): 54 s on 16 vCPUs (AMD EPYC)."]}}